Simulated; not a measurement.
{"series": "surface segregation, as the strain changes (dopant: N; crystal: Si; face: (001)-2×1; cover: H)", "what_changes": "the strain", "about": "These values are gathered from the members' own records, and the series may have further members that aren't given here. A pair of members is compared in the methods that have both. The methods disagree on it if two put it in opposite orders, each by more than any stated margin, and it's otherwise too close to tell if one is within that margin. Signs are counted likewise. A percentage is null where the mean size is within the margin. Agreement between methods doesn't show that they're right.", "quantities": [{"quantity": "the segregation energy from a deep layer to the lowest site in the outermost layer of the atoms that it replaces, with any cover left in place, in eV", "methods_and_checks": ["Plane-wave PAW DFT on slabs in VASP 6.6.1, with no zero-point terms. The structures were relaxed with r²SCAN+rVV10, and any other method is a single point on those. This sort of step missed our check against measurements. Against 6 measured segregation enthalpies on Si(001) and Ge(001), r²SCAN+rVV10 was off by 0.29 eV on average (53% of their mean size), and too low in 4. On the same structures the error was 0.30 eV (53%) in HSE06-D3(BJ), 0.26 eV (47%) in rev-vdW-DF2, 0.28 eV (51%) in RPBE. Of 9 differences over 0.3 eV between those cases, r²SCAN+rVV10 had the right sign in 8, and was off by 0.39 eV (72%) on average. The references are all one laboratory's, from growth that may not have reached equilibrium, and no compound was checked. These checks, and any counts of repeated searches, are from calculations in our DFT code, another code. On our DFT code's structures for 81 cases, VASP's barriers and energies differed from that code's by a mean 0.016 eV in r²SCAN+rVV10 (1.4% of their mean size), by 0.009 eV or less in HSE06-D3(BJ) and RPBE (under 1%), and by 0.031 eV in rev-vdW-DF2 (3%). In the 38 quickest of 64 cases that were repeated whole, r²SCAN+rVV10's values differed by a median 0.013 eV (1%). But three of those searches ended with another path or site, and had values up to fourfold, or 1.5 eV, apart. RPBE has no dispersion term, so can put a state that dispersion binds, as it does a large adsorbed molecule, far too high. The methods' agreement is therefore also counted without it. "], "members": [{"member": "strained by −3.0% in its plane", "note": "Its own record lists a doubt.", "r²SCAN+rVV10": -0.9, "HSE06-D3(BJ)": -1.01, "rev-vdW-DF2": -0.73, "RPBE": -0.82}, {"member": "none", "note": "Its own record lists a doubt.", "r²SCAN+rVV10": -1.04, "HSE06-D3(BJ)": -1.12, "rev-vdW-DF2": -0.9, "RPBE": -1.02}], "agreement": {"margin": 0.03, "all methods but RPBE": {"on_each_member's_sign": {"agree": 2, "disagree": 0}, "on_each_pair's_order": {"agree": 1, "disagree": 0}}, "all methods": {"on_each_member's_sign": {"agree": 2, "disagree": 0}, "on_each_pair's_order": {"agree": 1, "disagree": 0}}, "HSE06-D3(BJ) against r²SCAN+rVV10": {"on_each_member's_sign": {"agree": 2, "disagree": 0}, "on_each_pair's_order": {"agree": 1, "disagree": 0}, "mean_difference": -0.095, "mean_absolute_difference_as_percent_of_the_mean_size": 9.8, "mean_absolute_difference_in_changes_between_members_as_percent_of_their_mean_size": 21.4}, "rev-vdW-DF2 against r²SCAN+rVV10": {"on_each_member's_sign": {"agree": 2, "disagree": 0}, "on_each_pair's_order": {"agree": 1, "disagree": 0}, "mean_difference": 0.155, "mean_absolute_difference_as_percent_of_the_mean_size": 16.0, "mean_absolute_difference_in_changes_between_members_as_percent_of_their_mean_size": 21.4}, "RPBE against r²SCAN+rVV10": {"on_each_member's_sign": {"agree": 2, "disagree": 0}, "on_each_pair's_order": {"agree": 1, "disagree": 0}, "mean_difference": 0.05, "mean_absolute_difference_as_percent_of_the_mean_size": 5.2, "mean_absolute_difference_in_changes_between_members_as_percent_of_their_mean_size": 42.9}}}, {"quantity": "the segregation energy from a deep layer to the lowest site in the second outermost layer of the atoms that it replaces, with any cover left in place, in eV", "methods_and_checks": ["Plane-wave PAW DFT on slabs in VASP 6.6.1, with no zero-point terms. The structures were relaxed with r²SCAN+rVV10, and any other method is a single point on those. This sort of step missed our check against measurements. Against 6 measured segregation enthalpies on Si(001) and Ge(001), r²SCAN+rVV10 was off by 0.29 eV on average (53% of their mean size), and too low in 4. On the same structures the error was 0.30 eV (53%) in HSE06-D3(BJ), 0.26 eV (47%) in rev-vdW-DF2, 0.28 eV (51%) in RPBE. Of 9 differences over 0.3 eV between those cases, r²SCAN+rVV10 had the right sign in 8, and was off by 0.39 eV (72%) on average. The references are all one laboratory's, from growth that may not have reached equilibrium, and no compound was checked. These checks, and any counts of repeated searches, are from calculations in our DFT code, another code. On our DFT code's structures for 81 cases, VASP's barriers and energies differed from that code's by a mean 0.016 eV in r²SCAN+rVV10 (1.4% of their mean size), by 0.009 eV or less in HSE06-D3(BJ) and RPBE (under 1%), and by 0.031 eV in rev-vdW-DF2 (3%). In the 38 quickest of 64 cases that were repeated whole, r²SCAN+rVV10's values differed by a median 0.013 eV (1%). But three of those searches ended with another path or site, and had values up to fourfold, or 1.5 eV, apart. RPBE has no dispersion term, so can put a state that dispersion binds, as it does a large adsorbed molecule, far too high. The methods' agreement is therefore also counted without it. "], "members": [{"member": "strained by −3.0% in its plane", "note": "Its own record lists a doubt.", "HSE06-D3(BJ)": -0.75, "rev-vdW-DF2": -0.59, "RPBE": -0.58}, {"member": "none", "note": "Its own record lists a doubt.", "HSE06-D3(BJ)": -0.95, "rev-vdW-DF2": -0.78, "RPBE": -0.8}]}, {"quantity": "the segregation energy from a deep layer to a bare top site, whose covering atom goes to the gas as half a molecule, in eV", "methods_and_checks": ["Plane-wave PAW DFT on slabs in VASP 6.6.1, with no zero-point terms. The structures were relaxed with r²SCAN+rVV10, and any other method is a single point on those. This sort of step missed our check against measurements. Against 6 measured segregation enthalpies on Si(001) and Ge(001), r²SCAN+rVV10 was off by 0.29 eV on average (53% of their mean size), and too low in 4. On the same structures the error was 0.30 eV (53%) in HSE06-D3(BJ), 0.26 eV (47%) in rev-vdW-DF2, 0.28 eV (51%) in RPBE. Of 9 differences over 0.3 eV between those cases, r²SCAN+rVV10 had the right sign in 8, and was off by 0.39 eV (72%) on average. The references are all one laboratory's, from growth that may not have reached equilibrium, and no compound was checked. These checks, and any counts of repeated searches, are from calculations in our DFT code, another code. On our DFT code's structures for 81 cases, VASP's barriers and energies differed from that code's by a mean 0.016 eV in r²SCAN+rVV10 (1.4% of their mean size), by 0.009 eV or less in HSE06-D3(BJ) and RPBE (under 1%), and by 0.031 eV in rev-vdW-DF2 (3%). In the 38 quickest of 64 cases that were repeated whole, r²SCAN+rVV10's values differed by a median 0.013 eV (1%). But three of those searches ended with another path or site, and had values up to fourfold, or 1.5 eV, apart. RPBE has no dispersion term, so can put a state that dispersion binds, as it does a large adsorbed molecule, far too high. The methods' agreement is therefore also counted without it. "], "members": [{"member": "strained by −3.0% in its plane", "note": "Its own record lists a doubt.", "r²SCAN+rVV10": -1.39, "HSE06-D3(BJ)": -1.44, "rev-vdW-DF2": -1.34, "RPBE": -1.46}, {"member": "none", "note": "Its own record lists a doubt.", "r²SCAN+rVV10": -1.37, "HSE06-D3(BJ)": -1.39, "rev-vdW-DF2": -1.37, "RPBE": -1.48}], "agreement": {"margin": 0.03, "all methods but RPBE": {"on_each_member's_sign": {"agree": 2, "disagree": 0}, "on_each_pair's_order": {"agree": 0, "disagree": 0, "too_close_to_tell": 1}}, "all methods": {"on_each_member's_sign": {"agree": 2, "disagree": 0}, "on_each_pair's_order": {"agree": 0, "disagree": 0, "too_close_to_tell": 1}}, "HSE06-D3(BJ) against r²SCAN+rVV10": {"on_each_member's_sign": {"agree": 2, "disagree": 0}, "on_each_pair's_order": {"agree": 0, "disagree": 0, "too_close_to_tell": 1}, "mean_difference": -0.035, "mean_absolute_difference_as_percent_of_the_mean_size": 2.5, "mean_absolute_difference_in_changes_between_members_as_percent_of_their_mean_size": null}, "rev-vdW-DF2 against r²SCAN+rVV10": {"on_each_member's_sign": {"agree": 2, "disagree": 0}, "on_each_pair's_order": {"agree": 0, "disagree": 0, "too_close_to_tell": 1}, "mean_difference": 0.025, "mean_absolute_difference_as_percent_of_the_mean_size": 1.8, "mean_absolute_difference_in_changes_between_members_as_percent_of_their_mean_size": null}, "RPBE against r²SCAN+rVV10": {"on_each_member's_sign": {"agree": 2, "disagree": 0}, "on_each_pair's_order": {"agree": 0, "disagree": 0, "too_close_to_tell": 1}, "mean_difference": -0.09, "mean_absolute_difference_as_percent_of_the_mean_size": 6.5, "mean_absolute_difference_in_changes_between_members_as_percent_of_their_mean_size": null}}}]}